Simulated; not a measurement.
{"step": "Ga• + H₂ → Ga–H + H", "site": "a dangling bond on Ga, backed by three N", "place": "0.6 Å into the Al₀.₂₅Ga₀.₇₅N from interface 1, the metal face, (0001), of Al₀.₂₅Ga₀.₇₅N under Si₃N₄", "stack": "Si₃N₄ on the polar faces of Al₀.₂₅Ga₀.₇₅N", "series": ["a molecule that passivates one dangling bond and frees an H atom (at H160, a dangling bond on Ga, backed by three N) in a stack of Si₃N₄ on the polar faces of Al₀.₂₅Ga₀.₇₅N, by the molecule", "the step X• + H₂ → X–H + H (X is the site's own atom), at the dangling bonds in a stack of Si₃N₄ on the polar faces of Al₀.₂₅Ga₀.₇₅N", "X• + H₂ → X–H + H (X is the site's own atom), at the dangling bond that H160 leaves in a stack of Si₃N₄ on the polar faces of Al₀.₂₅Ga₀.₇₅N, and in stacks of the same bonding, by the channel's share of Al"], "model": "The clean cell has 292 atoms and is 11.5 × 11.5 Å in the plane. It repeats 12 Å of Al₀.₂₅Ga₀.₇₅N and 11 Å of amorphous Si₃N₄, with no vacuum. In the plane the Al₀.₂₅Ga₀.₇₅N has r²SCAN's lattice constant of GaN (a = 3.184 Å). About a quarter of each plane's cations are Al, at random, but its band edges are an ordered alloy's. The film is one small network of about 3.0 g/cm³, which stands in for the glass. 10% of its atoms are H, which its band edges and permittivity leave out. Interface 1 has ten Ga–N and three Al–N bonds to the film. Interface 2 has seven N–Si bonds to the film, with three threefold N atoms left unbonded to it. Both faces' bonding was chosen by counting electrons, to fill every bond and to offset the crystal's polarisation. In r²SCAN the highest filled level, which lies mostly on N in the film, is 0.5 eV over the channel's valence edge. The cell has one twofold N atom, five fourfold N atoms and one fivefold Si atom. The cell has the bonds of a model of Si₃N₄ on the polar faces of GaN. That is one of 48 networks that were annealed by switching bonds under a model of springs, with 21 H atoms on chosen sorts of site. The learned potential PET-MAD relaxed the lowest, and r²SCAN chose among eight for a low energy, a clean gap, a small field in the channel and a usual density. The cell was aged until 47 anneals and pushes with PET-MAD proposed nothing that r²SCAN put 0.01 eV lower. r²SCAN then relaxed its atoms and its period. A real interface has many local structures, and this is only one.", "method": "Plane-wave PAW DFT in our DFT code, with waves that fade out about a cutoff of 510 eV and end at 561, the one k-point (¼, ¼, ¼) and 0.01 eV of Gaussian smearing. A model of springs sketched routes for this step, with its possible partners and the sides from which they meet. A learned potential followed those, and proposed 2 routes. The meta-GGA r²SCAN took a single point at each one's top, and relaxed the ends of each, with all atoms free in a fixed lattice. It ran a climbing-image nudged elastic band of five inner images on 2 of them, and the one with about the lowest top is given, with a preference for the named bonds and for low ends. The screened hybrid HSE06 then relaxed that route's ends and band again. The values in the double range-separated hybrid HISS and the long-range corrected hybrid LC-ωPBE are single points on HSE06's structures. The values in r²SCAN+rVV10 and the GGA RPBE are single points on r²SCAN's structures. The periodic images of each stage's fitted dipole are removed by this study's own model of layered dielectrics. Every functional's start, top and end were solved with a search for lower electronic states. This is one step at one site of one model, and another mechanism can be lower. The energies have no vibrations, tunnelling or temperature.", "known_errors": "Against 10 measured activation energies of H₂'s reaction with dangling bonds and of the H's loss, with zero-point terms, HSE06 was 0.35 eV off on average (16% of their size). That missed our marks, but beat predicting no change between like cases. The others' mean misses were: HISS 0.36 eV (17%), r²SCAN 0.39 eV (18%). At the Si and Ge of a channel, its barriers counted from H₂ in the gas were on average 0.33 eV too low (21%), and its energies to free an H atom 0.48 eV too high (18%). Some of the measured barriers count from H₂ dissolved in the oxide, which could move that first error by 0.1 eV (6%) either way. Those are all in Si, SiGe, SiC or SiO₂, and no other material's, passivant's or step's energy was checked. In 162 cases drawn at random, a wider search from another seed found a top over 0.1 eV lower in r²SCAN for 11, by up to 1.05 eV (65% of its barrier). In 124 cases, VASP's r²SCAN barrier on the same structures differed by 0.01 eV on average (0.9%). A site alone was relaxed once from the clean stack's structure, with no search for lower forms. ", "notes": ["In HSE06 and r²SCAN the H that is given off ends bonded to Al136, and not as a free atom.", "In HSE06 and r²SCAN the program warned that an end may lie above its minimum, which would make the barrier from it too low.", "In HSE06 the path from the end has to climb at least 0.31 eV out of a well past the top, which is more than its barrier. So no rate is given that way.", "In HSE06 the path passes a well of at least 0.31 eV, so it is more than one step, and only one of its tops was climbed.", "In HSE06 the path dips at least 0.22 eV under its start on that side of the top, so the barrier from that dip is higher.", "In r²SCAN the path from the end has to climb at least 0.37 eV out of a well past the top, which is more than its barrier. So no rate is given that way.", "In r²SCAN the path passes a well of at least 0.37 eV, so it is more than one step, and only one of its tops was climbed.", "In r²SCAN the path dips at least 0.31 eV under its start on that side of the top, so the barrier from that dip is higher."], "conventions": "The reaction energy is the end's less the start's. Each is this route's own local minimum, with the reactants or the products side by side, and their lowest form can lie well under it. Atoms keep their numbers in the clean stack, but for added ones and the site's own H, which follow those, and z runs across the layers. Each near atom is given in one periodic image, so a bond may cross the cell's edge. An IAO charge is an atom's charge in our DFT code's intrinsic atomic orbitals.", "bonds_in_HSE06": {"broken": ["H293–H294"], "formed": ["Al136–H294", "Ga137–H293"]}, "barrier_eV": {"HSE06": 0.37, "HISS": 0.41, "LC-ωPBE": 0.35, "r²SCAN": 0.29, "r²SCAN+rVV10": 0.29, "RPBE": 0.34}, "reverse_barrier_eV": {"HSE06": 0.1, "HISS": 0.14, "LC-ωPBE": 0.16, "r²SCAN": 0.05, "r²SCAN+rVV10": 0.04, "RPBE": 0.02}, "reaction_energy_eV": {"HSE06": 0.26, "HISS": 0.27, "LC-ωPBE": 0.19, "r²SCAN": 0.25, "r²SCAN+rVV10": 0.24, "RPBE": 0.32}, "eV over the neutral dangling bond alone and H₂ in the gas": {"start": {"HSE06": 0.78, "HISS": 0.77, "LC-ωPBE": 0.8, "r²SCAN": 0.71, "r²SCAN+rVV10": 0.6, "RPBE": 1.06}, "top": {"HSE06": 1.14, "HISS": 1.17, "LC-ωPBE": 1.15, "r²SCAN": 1.01, "r²SCAN+rVV10": 0.88, "RPBE": 1.4}, "end": {"HSE06": 1.04, "HISS": 1.04, "LC-ωPBE": 0.99, "r²SCAN": 0.96, "r²SCAN+rVV10": 0.84, "RPBE": 1.38}}, "eV over the neutral passivated site alone and a free H atom": {"start": {"HSE06": -0.27, "HISS": -0.18, "LC-ωPBE": -0.09, "r²SCAN": -0.42, "r²SCAN+rVV10": -0.49, "RPBE": -0.27}, "top": {"HSE06": 0.1, "HISS": 0.23, "LC-ωPBE": 0.26, "r²SCAN": -0.12, "r²SCAN+rVV10": -0.2, "RPBE": 0.07}, "end": {"HSE06": -0.01, "HISS": 0.09, "LC-ωPBE": 0.1, "r²SCAN": -0.17, "r²SCAN+rVV10": -0.25, "RPBE": 0.05}}, "reaction_energy_between_the_separated_parts_eV": {"HSE06": 1.05, "HISS": 0.95, "LC-ωPBE": 0.89, "r²SCAN": 1.13, "r²SCAN+rVV10": 1.09, "RPBE": 1.33}, "agreement_of_the_functionals": {"spread_of_the_barrier": "0.12 eV, or 32% of HSE06's barrier", "all_give_the_reaction_energy_one_sign": true}, "paths": {"HSE06": {"distance_along_it_angstrom": [0.0, 0.76, 1.64, 2.51, 3.03, 3.89, 4.78], "uncorrected_energy_eV": [0.0, 0.09, 0.03, -0.22, -0.03, 0.37, 0.26], "lengths_angstrom": {"Al136–H294": [2.36, 2.54, 2.88, 3.29, 3.01, 2.39, 1.81], "Ga137–H293": [2.17, 2.03, 2.08, 2.28, 2.11, 1.74, 1.64], "H293–H294": [0.76, 0.78, 0.79, 0.95, 1.1, 1.86, 2.53]}}, "r²SCAN": {"distance_along_it_angstrom": [0.0, 0.69, 1.7, 2.6, 3.4, 4.24, 4.93], "uncorrected_energy_eV": [0.0, 0.05, -0.02, -0.31, 0.04, 0.3, 0.25], "lengths_angstrom": {"Al136–H294": [2.38, 2.59, 2.98, 3.45, 2.89, 2.27, 1.83], "Ga137–H293": [2.1, 1.99, 2.09, 2.37, 2.06, 1.74, 1.66], "H293–H294": [0.76, 0.78, 0.82, 0.95, 1.28, 2.01, 2.51]}}}, "hydrogen's_vibrations_in_r²SCAN": {"moving_atoms_with_all_others_held": ["H293", "H294"], "harmonic_modes_per_cm": {"start": [309, 406, 553, 691, 776, 3945], "top": ["307i", 325, 611, 814, 904, 1257], "end": [555, 604, 740, 852, 1061, 1475], "H₂ in the gas": [4437]}, "zero_point_energy_to_add_eV": {"barrier": {"H": -0.172, "D": -0.121}, "top_over_H₂_in_the_gas": {"H": -0.03, "D": -0.02}, "reverse_barrier": {"H": -0.085, "D": -0.06}, "reaction_energy": {"H": -0.086, "D": -0.061}}}, "electrons_in_HSE06": {"gap of Al₀.₂₅Ga₀.₇₅N, eV": 3.72, "start": {"iao_charges": {"H293": 0.01, "H294": 0.04, "Ga137": 0.57}, "hirshfeld_spins": {"Ga137": 0.37, "Si201": 0.11, "N132": 0.07, "N124": 0.06}, "localised orbitals over the valence edge of Al₀.₂₅Ga₀.₇₅N": [{"eV": 2.36, "spin": "up", "filling": 1.0, "largest_shares": {"Ga137": 0.31, "H293": 0.1, "Si201": 0.08, "N132": 0.07}}, {"eV": 4.09, "spin": "down", "filling": 0.0, "largest_shares": {"Ga137": 0.21, "Si201": 0.08, "H293": 0.07, "N132": 0.05}}]}, "top": {"iao_charges": {"H293": -0.16, "H294": 0.04, "Ga137": 0.72}, "hirshfeld_spins": {"H294": 0.43}, "localised orbitals over the valence edge of Al₀.₂₅Ga₀.₇₅N": [{"eV": 2.96, "spin": "down", "filling": 0.0, "largest_shares": {"H294": 0.43, "H293": 0.1}}]}, "end": {"iao_charges": {"H293": -0.18, "H294": -0.07, "Ga137": 0.72}, "hirshfeld_spins": {"H294": 0.29, "H159": 0.2, "Al136": 0.13}, "localised orbitals over the valence edge of Al₀.₂₅Ga₀.₇₅N": [{"eV": 1.61, "spin": "up", "filling": 1.0, "largest_shares": {"H294": 0.34, "H159": 0.29}}, {"eV": 4.01, "spin": "down", "filling": 0.0, "largest_shares": {"H294": 0.29, "H159": 0.22}}]}}, "ends_in_HSE06": {"start": [{"atom": "H293", "bonds_angstrom": {"H294": 0.76}}, {"atom": "H294", "bonds_angstrom": {"H293": 0.76}}, {"atom": "Ga137", "bonds_angstrom": {"N121": 1.983, "N132": 1.987, "N124": 1.993}, "bond_angles_degrees": [106.7, 107.8, 113.9]}], "end": [{"atom": "H293", "bonds_angstrom": {"Ga137": 1.638}}, {"atom": "H294", "bonds_angstrom": {"Al136": 1.806}}, {"atom": "Ga137", "bonds_angstrom": {"H293": 1.638, "N121": 1.962, "N124": 1.97, "N132": 1.991}, "bond_angles_degrees": [102.3, 104.2, 106.3, 109.5, 112.2, 122.5]}]}, "near_atoms_in_HSE06_angstrom": {"start": {"H294": [-0.37, -0.14, 0.31], "H293": [0.34, 0.1, 0.22], "Ga137": [1.26, -0.95, -1.44], "H159": [-2.14, -0.46, 0.1], "H186": [-1.83, 0.77, 1.2], "Al136": [-1.91, -0.2, -1.48], "N261": [0.7, 2.45, 0.55], "N121": [-0.57, -1.44, -2.04], "Ga138": [0.35, 2.18, -1.33], "N291": [-0.74, -1.09, 2.29], "N124": [1.65, 0.88, -2.11], "Si193": [-0.08, 2.03, 2.0], "N281": [1.1, 0.86, 2.58], "N122": [-1.44, 1.6, -1.98], "N185": [-1.7, 1.51, 1.89], "Si203": [0.77, -0.7, 3.03], "Si201": [3.37, -0.53, 1.33], "Ga142": [-0.87, -3.24, -1.25], "N157": [3.32, 1.27, 0.62], "N241": [2.4, -1.41, 2.65], "N132": [2.49, -2.35, -2.14], "Ga140": [3.42, 1.34, -1.48], "Al106": [-0.53, -1.44, -3.95], "N272": [3.84, -1.88, 0.3], "Ga139": [4.22, -1.73, -1.53]}, "top, those over 0.1 Å from the start": {"H294": [0.0, 0.0, 0.0], "H293": [1.71, -0.7, 0.23], "Si201": [3.27, -0.58, 1.27]}, "end, those over 0.1 Å from the start": {"H294": [-0.83, 0.02, -0.04], "H293": [1.57, -0.76, 0.18], "H159": [-1.95, -0.58, 0.12]}}, "other_routes_in_r²SCAN": ["Its top lies 0.02 eV over the given one's, and in it Si201–H293 also forms."], "run_times": ["r²SCAN relaxation in our DFT code (292 atoms): 58 s on 16 vCPUs (AMD EPYC).", "r²SCAN single point with a search for lower states in our DFT code, 5 runs (291 to 293 atoms): 137 to 449 s each on 16 vCPUs (AMD EPYC, Intel Xeon).", "sketches of the reaction's routes from a model of springs: 4 s on 2 vCPUs (AMD EPYC).", "searches for saddles and their ends with a learned potential, and not DFT (293 atoms): 33 s on one shared H100.", "r²SCAN single point in our DFT code, 2 runs (293 atoms): 119 to 147 s each on 16 vCPUs (AMD EPYC, Intel Xeon).", "r²SCAN relaxation of a reaction's end in our DFT code, 8 runs (291 to 293 atoms): 124 to 708 s each on 16 vCPUs (AMD EPYC, Intel Xeon).", "r²SCAN elastic band in our DFT code, 2 runs (293 atoms): 1,795 to 2,370 s each on 32 vCPUs (Intel Xeon).", "HSE06 relaxation in our DFT code (292 atoms): 342 s on 16 vCPUs (AMD EPYC).", "HSE06 single point with a search for lower states in our DFT code, 5 runs (291 to 293 atoms): 37 to 47 s each on one H200.", "HSE06 relaxation of a reaction's end in our DFT code, 3 runs (291 to 293 atoms): 25 to 29 s each on one H200.", "HSE06 elastic band in our DFT code (293 atoms): 251 s on one H200.", "HISS single point with a search for lower states in our DFT code, 5 runs (291 to 293 atoms): 47 to 60 s each on one H200.", "RPBE single point with a search for lower states in our DFT code, 5 runs (291 to 293 atoms): 109 to 433 s each on 16 vCPUs (AMD EPYC, Intel Xeon).", "r²SCAN+rVV10 single point with a search for lower states in our DFT code, 5 runs (291 to 293 atoms): 212 to 968 s each on 16 vCPUs (Intel Xeon).", "LC-ωPBE single point with a search for lower states in our DFT code, 5 runs (291 to 293 atoms): 65 to 80 s each on one H200.", "r²SCAN displacements of hydrogen in our DFT code, 3 runs (293 atoms): 611 to 1,312 s each on 16 vCPUs (AMD EPYC, Intel Xeon)."]}